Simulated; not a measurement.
{"material": "amorphous Ho₀.₉Ga₀.₁O₁.₅ on GaN", "family": "amorphous insulators on GaN and silicon carbide", "design": {"channel": "GaN", "host": "Ho", "guest": "Ga", "share": 0.1, "nitrogen": 0}, "what": "one periodic stack of amorphous Ho₀.₉Ga₀.₁O₁.₅ and GaN(0001), with two interfaces", "formula": "Ga124Ho38H18N120O72", "method": "Quenched from the melt with the learned potential PET-MAD, and partly relaxed in r²SCAN (our DFT code) with the channel's inner planes held. The barriers use this stack's line-up, HSE06 edges for the channel, and dielectric-dependent PBE0 edges for the vibrating glass. The channel is two mirrored halves, whose backs are capped with hydrogen and face each other across a gap.", "check_against_measurements": {"summary": "Barriers for holes were compared with 18 photoemission values from three groups, mostly of simple oxides on GaN. A change of insulator within one group's values was 0.63 eV off, against 1.03 eV for predicting no change, but among the metal oxides alone it was hardly better than predicting no change. Barriers for electrons failed the same check (1.6 eV off, no better than no change), and oxynitrides, the interface's own dipole and the other properties are unchecked.", "properties": {"barrier for holes": {"bar": "missed, with an error in a change of 0.63 eV, where 0.5 was allowed and predicting no change gives 1.03", "least_change_taken_as_resolved": "0.65 eV"}}, "failed": {"barrier for electrons": "an error in a change of 1.63 eV, against a bar of 0.50 and 1.60 for predicting no change"}}, "known_limit": "Against 12 measured cases on GaN and SiC, ten of this method's conduction edges were within about 0.8 eV, as often high as low. MgO's was about 3 eV too low, and that of an oxide of Al and Ti 1.5 eV too high. So a change in the barrier for electrons between insulators was no better than predicting none. Where our DFT code holds a lanthanide's 4f shell in the core, it uses pslibrary's PAW files with an added f projector. That projector was set by agreement with VASP, so a repeat in VASP isn't wholly independent.", "caveats": ["The learned potential treated Ho as Y. DFT has Ho with its 4f shell in the core, so the edges leave out any 4f levels.", "By our own rule, a cell is partly crystallised if its cations' strongest Bragg peak is over half a perfect crystal's. Glassy ones have 0.15 to 0.4 of it, and some lie between.", "The hybrid's gaps of these glasses can miss those of real films by about 2 eV either way. Silica's is 9.9 eV against a measured 8.9 (Afanas'ev and Stesmans, 2000), and MgO's barriers on GaN are 2.3 eV for holes and 0.1 for electrons, against a measured 1.2 and 2.8 (Supardan and colleagues, 2019)."], "quench_ps": 13.8, "partly_crystallised": false, "strongest_bragg_peak_of_the_cations": 0.339, "barriers_ev": {"electrons": 1.303, "holes": 1.056}, "r2scan_gap_at_one_k_point_ev": 2.296, "largest_force_left_ev_angstrom": 0.036, "structure_from_learned_potential": {"lattice_angstrom": [[9.567, 5.524, 0.0], [-9.567, 5.524, 0.0], [0.0, 0.0, 45.861]], "sites_fractional": [["Ga", 0.0052, 0.5043, 0.615], ["Ga", 0.1626, 0.8311, 0.6098], ["Ga", 0.9987, 0.0061, 0.612], ["Ga", 0.1671, 0.3382, 0.6121], ["Ga", 0.3371, 0.6704, 0.6103], ["Ga", 0.3277, 0.1681, 0.6117], ["Ga", 0.4992, 0.5014, 0.6104], ["Ga", 0.6695, 0.8415, 0.6136], ["Ga", 0.4949, 0.9991, 0.6111], ["Ga", 0.6619, 0.3317, 0.6116], ["Ga", 0.8324, 0.6674, 0.6035], ["Ga", 0.8302, 0.1744, 0.6147], ["N", 0.1669, 0.6662, 0.5977], ["N", 0.3276, 0.0012, 0.5974], ["N", 0.1642, 0.1702, 0.5974], ["N", 0.3341, 0.5015, 0.5968], ["N", 0.5039, 0.8362, 0.5972], ["N", 0.4968, 0.3338, 0.5975], ["N", 0.6672, 0.6724, 0.5978], ["N", 0.8315, 0.0067, 0.599], ["N", 0.6622, 0.1673, 0.5976], ["N", 0.8357, 0.5006, 0.5988], ["N", 0.9971, 0.8371, 0.5968], ["N", 0.9986, 0.3377, 0.5989], ["Ga", 0.1664, 0.6656, 0.5551], ["Ga", 0.3334, 0.0009, 0.555], ["Ga", 0.1666, 0.1676, 0.5552], ["Ga", 0.3326, 0.4994, 0.5548], ["Ga", 0.5009, 0.8339, 0.5551], ["Ga", 0.4994, 0.3329, 0.5551], ["Ga", 0.6647, 0.6679, 0.5543], ["Ga", 0.8327, 0.0013, 0.5561], ["Ga", 0.6665, 0.1662, 0.5554], ["Ga", 0.8342, 0.4978, 0.5548], ["Ga", 0.0014, 0.836, 0.554], ["Ga", 0.9995, 0.3334, 0.5561], ["N", 0.0, 0.5, 0.5412], ["N", 0.1667, 0.8333, 0.5412], ["N", 0.0, 0.0, 0.5412], ["N", 0.1667, 0.3333, 0.5412], ["N", 0.3333, 0.6667, 0.5412], ["N", 0.3333, 0.1667, 0.5412], ["N", 0.5, 0.5, 0.5412], ["N", 0.6667, 0.8333, 0.5412], ["N", 0.5, 0.0, 0.5412], ["N", 0.6667, 0.3333, 0.5412], ["N", 0.8333, 0.6667, 0.5412], ["N", 0.8333, 0.1667, 0.5412], ["Ga", 0.0, 0.5, 0.4985], ["Ga", 0.1667, 0.8333, 0.4985], ["Ga", 0.0, 0.0, 0.4985], ["Ga", 0.1667, 0.3333, 0.4985], ["Ga", 0.3333, 0.6667, 0.4985], ["Ga", 0.3333, 0.1667, 0.4985], ["Ga", 0.5, 0.5, 0.4985], ["Ga", 0.6667, 0.8333, 0.4985], ["Ga", 0.5, 0.0, 0.4985], ["Ga", 0.6667, 0.3333, 0.4985], ["Ga", 0.8333, 0.6667, 0.4985], ["Ga", 0.8333, 0.1667, 0.4985], ["N", 0.1667, 0.6667, 0.4846], ["N", 0.3333, 1.0, 0.4846], ["N", 0.1667, 0.1667, 0.4846], ["N", 0.3333, 0.5, 0.4846], ["N", 0.5, 0.8333, 0.4846], ["N", 0.5, 0.3333, 0.4846], ["N", 0.6667, 0.6667, 0.4846], ["N", 0.8333, 1.0, 0.4846], ["N", 0.6667, 0.1667, 0.4846], ["N", 0.8333, 0.5, 0.4846], ["N", 0.0, 0.8333, 0.4846], ["N", 1.0, 0.3333, 0.4846], ["Ga", 0.1667, 0.6667, 0.4419], ["Ga", 0.3333, 1.0, 0.4419], ["Ga", 0.1667, 0.1667, 0.4419], ["Ga", 0.3333, 0.5, 0.4419], ["Ga", 0.5, 0.8333, 0.4419], ["Ga", 0.5, 0.3333, 0.4419], ["Ga", 0.6667, 0.6667, 0.4419], ["Ga", 0.8333, 1.0, 0.4419], ["Ga", 0.6667, 0.1667, 0.4419], ["Ga", 0.8333, 0.5, 0.4419], ["Ga", 0.0, 0.8333, 0.4419], ["Ga", 1.0, 0.3333, 0.4419], ["N", 0.0, 0.5, 0.4279], ["N", 0.1667, 0.8333, 0.4279], ["N", 0.0, 0.0, 0.4279], ["N", 0.1667, 0.3333, 0.4279], ["N", 0.3333, 0.6667, 0.4279], ["N", 0.3333, 0.1667, 0.4279], ["N", 0.5, 0.5, 0.4279], ["N", 0.6667, 0.8333, 0.4279], ["N", 0.5, 0.0, 0.4279], ["N", 0.6667, 0.3333, 0.4279], ["N", 0.8333, 0.6667, 0.4279], ["N", 0.8333, 0.1667, 0.4279], ["Ga", 0.0, 0.5, 0.3853], ["Ga", 0.1667, 0.8333, 0.3853], ["Ga", 0.0, 0.0, 0.3853], ["Ga", 0.1667, 0.3333, 0.3853], ["Ga", 0.3333, 0.6667, 0.3853], ["Ga", 0.3333, 0.1667, 0.3853], ["Ga", 0.5, 0.5, 0.3853], ["Ga", 0.6667, 0.8333, 0.3853], ["Ga", 0.5, 0.0, 0.3853], ["Ga", 0.6667, 0.3333, 0.3853], ["Ga", 0.8333, 0.6667, 0.3853], ["Ga", 0.8333, 0.1667, 0.3853], ["N", 0.1667, 0.6667, 0.3713], ["N", 0.3333, 1.0, 0.3713], ["N", 0.1667, 0.1667, 0.3713], ["N", 0.3333, 0.5, 0.3713], ["N", 0.5, 0.8333, 0.3713], ["N", 0.5, 0.3333, 0.3713], ["N", 0.6667, 0.6667, 0.3713], ["N", 0.8333, 1.0, 0.3713], ["N", 0.6667, 0.1667, 0.3713], ["N", 0.8333, 0.5, 0.3713], ["N", 0.0, 0.8333, 0.3713], ["N", 1.0, 0.3333, 0.3713], ["H", 0.3333, 1.0, 0.3491], ["H", 0.1667, 0.1667, 0.3491], ["H", 0.3333, 0.5, 0.3491], ["H", 0.5, 0.8333, 0.3491], ["H", 0.6667, 0.6667, 0.3491], ["H", 0.6667, 0.1667, 0.3491], ["H", 0.8333, 0.5, 0.3491], ["H", 0.0, 0.8333, 0.3491], ["H", 1.0, 0.3333, 0.3491], ["Ga", 0.9986, 0.4996, 0.9991], ["Ga", 0.1641, 0.8334, 1.0], ["Ga", 0.9942, 0.9993, 0.0033], ["Ga", 0.1602, 0.3292, 0.0006], ["Ga", 0.3305, 0.6671, 0.9996], ["Ga", 0.3311, 0.1622, 0.9978], ["Ga", 0.5033, 0.4954, 0.0004], ["Ga", 0.6634, 0.8302, 0.9984], ["Ga", 0.4973, 0.9944, 0.0019], ["Ga", 0.6641, 0.3251, 0.9986], ["Ga", 0.8304, 0.6637, 1.0], ["Ga", 0.83, 0.1623, 0.0001], ["N", 0.1645, 0.6666, 0.0136], ["N", 0.3292, 0.9976, 0.0141], ["N", 0.1661, 0.165, 0.0139], ["N", 0.3327, 0.4982, 0.0123], ["N", 0.4977, 0.827, 0.0146], ["N", 0.498, 0.3266, 0.0135], ["N", 0.6658, 0.6655, 0.0137], ["N", 0.8265, 0.9956, 0.0149], ["N", 0.6649, 0.1631, 0.0145], ["N", 0.8291, 0.4961, 0.013], ["N", 0.9962, 0.8304, 0.0142], ["N", 0.9963, 0.3325, 0.0141], ["Ga", 0.1665, 0.6667, 0.0564], ["Ga", 0.3326, 0.0, 0.0565], ["Ga", 0.1678, 0.167, 0.0566], ["Ga", 0.3336, 0.5002, 0.056], ["Ga", 0.5002, 0.8322, 0.0567], ["Ga", 0.4998, 0.3319, 0.0561], ["Ga", 0.6668, 0.6672, 0.0563], ["Ga", 0.8316, 0.9993, 0.057], ["Ga", 0.6669, 0.1668, 0.0567], ["Ga", 0.8326, 0.4991, 0.056], ["Ga", 0.9996, 0.8324, 0.0568], ["Ga", 0.9993, 0.3333, 0.0565], ["N", 0.0, 0.5, 0.0706], ["N", 0.1667, 0.8333, 0.0706], ["N", 0.0, 0.0, 0.0706], ["N", 0.1667, 0.3333, 0.0706], ["N", 0.3333, 0.6667, 0.0706], ["N", 0.3333, 0.1667, 0.0706], ["N", 0.5, 0.5, 0.0706], ["N", 0.6667, 0.8333, 0.0706], ["N", 0.5, 0.0, 0.0706], ["N", 0.6667, 0.3333, 0.0706], ["N", 0.8333, 0.6667, 0.0706], ["N", 0.8333, 0.1667, 0.0706], ["Ga", 0.0, 0.5, 0.1133], ["Ga", 0.1667, 0.8333, 0.1133], ["Ga", 0.0, 0.0, 0.1133], ["Ga", 0.1667, 0.3333, 0.1133], ["Ga", 0.3333, 0.6667, 0.1133], ["Ga", 0.3333, 0.1667, 0.1133], ["Ga", 0.5, 0.5, 0.1133], ["Ga", 0.6667, 0.8333, 0.1133], ["Ga", 0.5, 0.0, 0.1133], ["Ga", 0.6667, 0.3333, 0.1133], ["Ga", 0.8333, 0.6667, 0.1133], ["Ga", 0.8333, 0.1667, 0.1133], ["N", 0.1667, 0.6667, 0.1272], ["N", 0.3333, 1.0, 0.1272], ["N", 0.1667, 0.1667, 0.1272], ["N", 0.3333, 0.5, 0.1272], ["N", 0.5, 0.8333, 0.1272], ["N", 0.5, 0.3333, 0.1272], ["N", 0.6667, 0.6667, 0.1272], ["N", 0.8333, 1.0, 0.1272], ["N", 0.6667, 0.1667, 0.1272], ["N", 0.8333, 0.5, 0.1272], ["N", 0.0, 0.8333, 0.1272], ["N", 1.0, 0.3333, 0.1272], ["Ga", 0.1667, 0.6667, 0.1699], ["Ga", 0.3333, 1.0, 0.1699], ["Ga", 0.1667, 0.1667, 0.1699], ["Ga", 0.3333, 0.5, 0.1699], ["Ga", 0.5, 0.8333, 0.1699], ["Ga", 0.5, 0.3333, 0.1699], ["Ga", 0.6667, 0.6667, 0.1699], ["Ga", 0.8333, 1.0, 0.1699], ["Ga", 0.6667, 0.1667, 0.1699], ["Ga", 0.8333, 0.5, 0.1699], ["Ga", 0.0, 0.8333, 0.1699], ["Ga", 1.0, 0.3333, 0.1699], ["N", 0.0, 0.5, 0.1838], ["N", 0.1667, 0.8333, 0.1838], ["N", 0.0, 0.0, 0.1838], ["N", 0.1667, 0.3333, 0.1838], ["N", 0.3333, 0.6667, 0.1838], ["N", 0.3333, 0.1667, 0.1838], ["N", 0.5, 0.5, 0.1838], ["N", 0.6667, 0.8333, 0.1838], ["N", 0.5, 0.0, 0.1838], ["N", 0.6667, 0.3333, 0.1838], ["N", 0.8333, 0.6667, 0.1838], ["N", 0.8333, 0.1667, 0.1838], ["Ga", 0.0, 0.5, 0.2265], ["Ga", 0.1667, 0.8333, 0.2265], ["Ga", 0.0, 0.0, 0.2265], ["Ga", 0.1667, 0.3333, 0.2265], ["Ga", 0.3333, 0.6667, 0.2265], ["Ga", 0.3333, 0.1667, 0.2265], ["Ga", 0.5, 0.5, 0.2265], ["Ga", 0.6667, 0.8333, 0.2265], ["Ga", 0.5, 0.0, 0.2265], ["Ga", 0.6667, 0.3333, 0.2265], ["Ga", 0.8333, 0.6667, 0.2265], ["Ga", 0.8333, 0.1667, 0.2265], ["N", 0.1667, 0.6667, 0.2405], ["N", 0.3333, 1.0, 0.2405], ["N", 0.1667, 0.1667, 0.2405], ["N", 0.3333, 0.5, 0.2405], ["N", 0.5, 0.8333, 0.2405], ["N", 0.5, 0.3333, 0.2405], ["N", 0.6667, 0.6667, 0.2405], ["N", 0.8333, 1.0, 0.2405], ["N", 0.6667, 0.1667, 0.2405], ["N", 0.8333, 0.5, 0.2405], ["N", 0.0, 0.8333, 0.2405], ["N", 1.0, 0.3333, 0.2405], ["H", 0.3333, 1.0, 0.2627], ["H", 0.1667, 0.1667, 0.2627], ["H", 0.3333, 0.5, 0.2627], ["H", 0.5, 0.8333, 0.2627], ["H", 0.6667, 0.6667, 0.2627], ["H", 0.6667, 0.1667, 0.2627], ["H", 0.8333, 0.5, 0.2627], ["H", 0.0, 0.8333, 0.2627], ["H", 1.0, 0.3333, 0.2627], ["O", 0.0006, 0.925, 0.9097], ["Ho", 0.9178, 0.3299, 0.9308], ["Ho", 0.6849, 0.489, 0.9326], ["O", 0.4643, 0.9716, 0.6499], ["Ho", 0.3488, 0.4908, 0.94], ["O", 0.0054, 0.5095, 0.9591], ["O", 0.5214, 0.4914, 0.9602], ["Ho", 0.5191, 0.467, 0.8015], ["O", 0.3537, 0.6638, 0.6497], ["O", 0.5918, 0.7118, 0.8153], ["O", 0.4637, 0.4685, 0.8513], ["O", 0.9188, 0.31, 0.7805], ["Ga", 0.5711, 0.974, 0.7591], ["O", 0.4833, 0.9755, 0.9631], ["Ho", 0.1574, 0.6795, 0.9296], ["O", 0.7405, 0.5027, 0.7876], ["O", 0.7446, 0.9102, 0.8797], ["Ho", 0.984, 0.059, 0.8645], ["Ho", 0.9734, 0.7094, 0.8026], ["O", 0.5217, 0.5209, 0.6505], ["O", 0.1326, 0.4816, 0.8356], ["O", 0.1565, 0.3225, 0.9602], ["Ho", 0.3814, 0.0672, 0.8064], ["Ho", 0.8137, 0.9952, 0.929], ["O", 0.2817, 0.9894, 0.7572], ["O", 0.379, 0.7012, 0.8557], ["Ho", 0.4952, 0.3458, 0.6786], ["Ho", 0.0802, 0.992, 0.7466], ["O", 0.9607, 0.042, 0.7124], ["O", 0.2937, 0.4647, 0.7905], ["O", 0.3222, 0.6665, 0.9582], ["Ho", 0.1536, 0.16, 0.9341], ["O", 0.9193, 0.8434, 0.776], ["O", 0.735, 0.9752, 0.7647], ["O", 0.8698, 0.0935, 0.8304], ["O", 0.7813, 0.2202, 0.7123], ["Ho", 0.5563, 0.7284, 0.737], ["O", 0.0935, 0.182, 0.7675], ["O", 0.1957, 0.7019, 0.7029], ["O", 0.421, 0.5916, 0.7018], ["O", 0.132, 0.8181, 0.649], ["Ga", 0.9863, 0.8414, 0.947], ["O", 0.1184, 0.4836, 0.9038], ["O", 0.2895, 0.3245, 0.9044], ["O", 0.6635, 0.3105, 0.958], ["O", 0.6464, 0.3984, 0.7155], ["O", 0.3141, 0.233, 0.7127], ["Ho", 0.4812, 0.2023, 0.7394], ["Ho", 0.2631, 0.4678, 0.8721], ["O", 0.8092, 0.1971, 0.6533], ["Ho", 0.6344, 0.045, 0.682], ["O", 0.9763, 0.1738, 0.905], ["Ho", 0.6896, 0.0763, 0.8622], ["Ho", 0.9196, 0.7476, 0.8763], ["Ho", 0.7739, 0.5914, 0.7407], ["O", 0.8394, 0.1567, 0.9606], ["O", 0.4214, 0.791, 0.769], ["Ho", 0.8127, 0.3836, 0.6824], ["Ho", 0.8842, 0.8468, 0.6848], ["O", 0.8369, 0.6745, 0.9581], ["Ho", 0.746, 0.3137, 0.8004], ["Ga", 0.057, 0.6987, 0.6802], ["O", 0.206, 0.7798, 0.8081], ["Ho", 0.1287, 0.1828, 0.6815], ["O", 0.0996, 0.8974, 0.703], ["Ho", 0.0768, 0.2954, 0.8079], ["Ho", 0.202, 0.5198, 0.6826], ["O", 0.6587, 0.8338, 0.9581], ["Ho", 0.34, 0.667, 0.8099], ["Ho", 0.4935, 0.1261, 0.9325], ["O", 0.5247, 0.2806, 0.8975], ["O", 0.9309, 0.8629, 0.8379], ["Ho", 0.3018, 0.8576, 0.8627], ["O", 0.6553, 0.348, 0.651], ["O", 0.4935, 0.132, 0.6959], ["O", 0.501, 0.9946, 0.8368], ["O", 0.4445, 0.6383, 0.9054], ["O", 0.8761, 0.5811, 0.8429], ["O", 0.0177, 0.5213, 0.6566], ["Ho", 0.3558, 0.2413, 0.8647], ["O", 0.3946, 0.2635, 0.7766], ["O", 0.1243, 0.3476, 0.7151], ["Ho", 0.9874, 0.4907, 0.8658], ["O", 0.0018, 0.6632, 0.7568], ["O", 0.3504, 0.8891, 0.909], ["O", 0.5387, 0.9155, 0.7203], ["O", 0.7413, 0.7496, 0.7194], ["Ho", 0.917, 0.189, 0.7407], ["Ho", 0.2946, 0.366, 0.7481], ["O", 0.1726, 0.3512, 0.6519], ["O", 0.9801, 0.9923, 0.9625], ["O", 0.6692, 0.8318, 0.6559], ["O", 0.3147, 0.1699, 0.6525], ["O", 0.092, 0.7109, 0.8841], ["O", 0.3248, 0.1519, 0.9571], ["O", 0.8747, 0.6242, 0.69], ["O", 0.1359, 0.8275, 0.9591], ["O", 0.8296, 0.4388, 0.9026], ["O", 0.5746, 0.1295, 0.7747], ["Ga", 0.5071, 0.667, 0.6662], ["O", 0.2631, 0.0296, 0.8482], ["Ho", 0.3011, 0.9868, 0.6758], ["Ho", 0.5814, 0.6949, 0.8661], ["Ho", 0.4954, 0.8371, 0.931], ["O", 0.7068, 0.6067, 0.8898], ["O", 0.6538, 0.0641, 0.9105], ["O", 0.1664, 0.2474, 0.8482], ["Ho", 0.793, 0.8963, 0.8037], ["Ho", 0.2199, 0.7739, 0.749], ["O", 0.5344, 0.5388, 0.7555], ["Ho", 0.6751, 0.4126, 0.8646], ["O", 0.9946, 0.0092, 0.6515], ["O", 0.7881, 0.2983, 0.8476], ["O", 0.5301, 0.2827, 0.8281]]}, "structure_after_r2scan": {"lattice_angstrom": [[9.567, 5.524, 0.0], [-9.567, 5.524, 0.0], [0.0, 0.0, 45.861]], "sites_fractional": [["Ga", 0.0073, 0.5033, 0.6159], ["Ga", 0.1638, 0.8292, 0.6113], ["Ga", 0.0005, 0.0064, 0.6131], ["Ga", 0.1682, 0.3374, 0.6132], ["Ga", 0.3374, 0.6693, 0.611], ["Ga", 0.3298, 0.168, 0.6121], ["Ga", 0.5001, 0.5003, 0.6109], ["Ga", 0.6711, 0.8401, 0.614], ["Ga", 0.4975, 0.9985, 0.6117], ["Ga", 0.6641, 0.3315, 0.6121], ["Ga", 0.8336, 0.6665, 0.6045], ["Ga", 0.8317, 0.1745, 0.615], ["N", 0.1679, 0.6655, 0.598], ["N", 0.3291, 0.0, 0.5982], ["N", 0.1659, 0.1699, 0.598], ["N", 0.3348, 0.5006, 0.5973], ["N", 0.5049, 0.8351, 0.5977], ["N", 0.4987, 0.3334, 0.5978], ["N", 0.668, 0.6711, 0.5979], ["N", 0.8331, 0.006, 0.5994], ["N", 0.6636, 0.167, 0.5977], ["N", 0.8374, 0.5, 0.5991], ["N", 0.9992, 0.8368, 0.5978], ["N", 0.0007, 0.3371, 0.5992], ["Ga", 0.1664, 0.6655, 0.5555], ["Ga", 0.3334, 0.0006, 0.5556], ["Ga", 0.1668, 0.1678, 0.5556], ["Ga", 0.3325, 0.4994, 0.5552], ["Ga", 0.501, 0.8338, 0.5554], ["Ga", 0.4995, 0.3327, 0.5553], ["Ga", 0.665, 0.6678, 0.5546], ["Ga", 0.8329, 0.0014, 0.5564], ["Ga", 0.6666, 0.1661, 0.5557], ["Ga", 0.8345, 0.4977, 0.5552], ["Ga", 0.0018, 0.8361, 0.5546], ["Ga", 1.0, 0.3336, 0.5565], ["N", 0.0, 0.5, 0.5412], ["N", 0.1667, 0.8333, 0.5412], ["N", 0.0, 0.0, 0.5412], ["N", 0.1667, 0.3333, 0.5412], ["N", 0.3333, 0.6667, 0.5412], ["N", 0.3333, 0.1667, 0.5412], ["N", 0.5, 0.5, 0.5412], ["N", 0.6667, 0.8333, 0.5412], ["N", 0.5, 0.0, 0.5412], ["N", 0.6667, 0.3333, 0.5412], ["N", 0.8333, 0.6667, 0.5412], ["N", 0.8333, 0.1667, 0.5412], ["Ga", 0.0, 0.5, 0.4985], ["Ga", 0.1667, 0.8333, 0.4985], ["Ga", 0.0, 0.0, 0.4985], ["Ga", 0.1667, 0.3333, 0.4985], ["Ga", 0.3333, 0.6667, 0.4985], ["Ga", 0.3333, 0.1667, 0.4985], ["Ga", 0.5, 0.5, 0.4985], ["Ga", 0.6667, 0.8333, 0.4985], ["Ga", 0.5, 0.0, 0.4985], ["Ga", 0.6667, 0.3333, 0.4985], ["Ga", 0.8333, 0.6667, 0.4985], ["Ga", 0.8333, 0.1667, 0.4985], ["N", 0.1667, 0.6667, 0.4846], ["N", 0.3333, 1.0, 0.4846], ["N", 0.1667, 0.1667, 0.4846], ["N", 0.3333, 0.5, 0.4846], ["N", 0.5, 0.8333, 0.4846], ["N", 0.5, 0.3333, 0.4846], ["N", 0.6667, 0.6667, 0.4846], ["N", 0.8333, 1.0, 0.4846], ["N", 0.6667, 0.1667, 0.4846], ["N", 0.8333, 0.5, 0.4846], ["N", 0.0, 0.8333, 0.4846], ["N", 1.0, 0.3333, 0.4846], ["Ga", 0.1667, 0.6667, 0.4419], ["Ga", 0.3333, 1.0, 0.4419], ["Ga", 0.1667, 0.1667, 0.4419], ["Ga", 0.3333, 0.5, 0.4419], ["Ga", 0.5, 0.8333, 0.4419], ["Ga", 0.5, 0.3333, 0.4419], ["Ga", 0.6667, 0.6667, 0.4419], ["Ga", 0.8333, 1.0, 0.4419], ["Ga", 0.6667, 0.1667, 0.4419], ["Ga", 0.8333, 0.5, 0.4419], ["Ga", 0.0, 0.8333, 0.4419], ["Ga", 1.0, 0.3333, 0.4419], ["N", 0.0, 0.5, 0.4279], ["N", 0.1667, 0.8333, 0.4279], ["N", 0.0, 0.0, 0.4279], ["N", 0.1667, 0.3333, 0.4279], ["N", 0.3333, 0.6667, 0.4279], ["N", 0.3333, 0.1667, 0.4279], ["N", 0.5, 0.5, 0.4279], ["N", 0.6667, 0.8333, 0.4279], ["N", 0.5, 0.0, 0.4279], ["N", 0.6667, 0.3333, 0.4279], ["N", 0.8333, 0.6667, 0.4279], ["N", 0.8333, 0.1667, 0.4279], ["Ga", 0.0, 0.5, 0.3853], ["Ga", 0.1667, 0.8333, 0.3853], ["Ga", 0.0, 0.0, 0.3853], ["Ga", 0.1667, 0.3333, 0.3853], ["Ga", 0.3333, 0.6667, 0.3853], ["Ga", 0.3333, 0.1667, 0.3853], ["Ga", 0.5, 0.5, 0.3853], ["Ga", 0.6667, 0.8333, 0.3853], ["Ga", 0.5, 0.0, 0.3853], ["Ga", 0.6667, 0.3333, 0.3853], ["Ga", 0.8333, 0.6667, 0.3853], ["Ga", 0.8333, 0.1667, 0.3853], ["N", 0.1667, 0.6667, 0.3713], ["N", 0.3333, 1.0, 0.3713], ["N", 0.1667, 0.1667, 0.3713], ["N", 0.3333, 0.5, 0.3713], ["N", 0.5, 0.8333, 0.3713], ["N", 0.5, 0.3333, 0.3713], ["N", 0.6667, 0.6667, 0.3713], ["N", 0.8333, 1.0, 0.3713], ["N", 0.6667, 0.1667, 0.3713], ["N", 0.8333, 0.5, 0.3713], ["N", 0.0, 0.8333, 0.3713], ["N", 1.0, 0.3333, 0.3713], ["H", 0.3333, 1.0, 0.3491], ["H", 0.1667, 0.1667, 0.3491], ["H", 0.3333, 0.5, 0.3491], ["H", 0.5, 0.8333, 0.3491], ["H", 0.6667, 0.6667, 0.3491], ["H", 0.6667, 0.1667, 0.3491], ["H", 0.8333, 0.5, 0.3491], ["H", 0.0, 0.8333, 0.3491], ["H", 1.0, 0.3333, 0.3491], ["Ga", 0.0013, 0.5009, 0.9987], ["Ga", 0.1664, 0.8341, 0.9997], ["Ga", 0.9964, 0.0006, 0.0028], ["Ga", 0.1632, 0.3306, 0.0001], ["Ga", 0.3333, 0.6688, 0.9992], ["Ga", 0.3339, 0.1632, 0.9977], ["Ga", 0.5064, 0.4972, 1.0], ["Ga", 0.6659, 0.8322, 0.9985], ["Ga", 0.4996, 0.9956, 0.0016], ["Ga", 0.666, 0.3266, 0.9984], ["Ga", 0.8328, 0.6652, 0.9995], ["Ga", 0.8327, 0.1644, 0.9997], ["N", 0.1673, 0.6678, 0.0134], ["N", 0.3315, 0.9984, 0.0139], ["N", 0.1684, 0.1661, 0.0137], ["N", 0.3356, 0.4999, 0.0121], ["N", 0.4997, 0.8284, 0.0144], ["N", 0.5001, 0.3282, 0.0134], ["N", 0.6687, 0.6671, 0.0135], ["N", 0.8294, 0.9977, 0.0147], ["N", 0.6671, 0.1644, 0.0142], ["N", 0.8319, 0.4978, 0.0126], ["N", 0.9986, 0.8319, 0.0139], ["N", 0.9995, 0.3341, 0.0139], ["Ga", 0.1669, 0.6669, 0.0562], ["Ga", 0.3328, 0.0002, 0.0563], ["Ga", 0.168, 0.1671, 0.0564], ["Ga", 0.3339, 0.5004, 0.0557], ["Ga", 0.5002, 0.8324, 0.0566], ["Ga", 0.5, 0.332, 0.056], ["Ga", 0.6672, 0.6674, 0.0562], ["Ga", 0.8318, 0.9997, 0.0568], ["Ga", 0.6671, 0.1669, 0.0564], ["Ga", 0.8329, 0.4994, 0.0558], ["Ga", 0.9997, 0.8326, 0.0566], ["Ga", 0.9997, 0.3335, 0.0563], ["N", 0.0, 0.5, 0.0706], ["N", 0.1667, 0.8333, 0.0706], ["N", 0.0, 0.0, 0.0706], ["N", 0.1667, 0.3333, 0.0706], ["N", 0.3333, 0.6667, 0.0706], ["N", 0.3333, 0.1667, 0.0706], ["N", 0.5, 0.5, 0.0706], ["N", 0.6667, 0.8333, 0.0706], ["N", 0.5, 0.0, 0.0706], ["N", 0.6667, 0.3333, 0.0706], ["N", 0.8333, 0.6667, 0.0706], ["N", 0.8333, 0.1667, 0.0706], ["Ga", 0.0, 0.5, 0.1133], ["Ga", 0.1667, 0.8333, 0.1133], ["Ga", 0.0, 0.0, 0.1133], ["Ga", 0.1667, 0.3333, 0.1133], ["Ga", 0.3333, 0.6667, 0.1133], ["Ga", 0.3333, 0.1667, 0.1133], ["Ga", 0.5, 0.5, 0.1133], ["Ga", 0.6667, 0.8333, 0.1133], ["Ga", 0.5, 0.0, 0.1133], ["Ga", 0.6667, 0.3333, 0.1133], ["Ga", 0.8333, 0.6667, 0.1133], ["Ga", 0.8333, 0.1667, 0.1133], ["N", 0.1667, 0.6667, 0.1272], ["N", 0.3333, 1.0, 0.1272], ["N", 0.1667, 0.1667, 0.1272], ["N", 0.3333, 0.5, 0.1272], ["N", 0.5, 0.8333, 0.1272], ["N", 0.5, 0.3333, 0.1272], ["N", 0.6667, 0.6667, 0.1272], ["N", 0.8333, 1.0, 0.1272], ["N", 0.6667, 0.1667, 0.1272], ["N", 0.8333, 0.5, 0.1272], ["N", 0.0, 0.8333, 0.1272], ["N", 1.0, 0.3333, 0.1272], ["Ga", 0.1667, 0.6667, 0.1699], ["Ga", 0.3333, 1.0, 0.1699], ["Ga", 0.1667, 0.1667, 0.1699], ["Ga", 0.3333, 0.5, 0.1699], ["Ga", 0.5, 0.8333, 0.1699], ["Ga", 0.5, 0.3333, 0.1699], ["Ga", 0.6667, 0.6667, 0.1699], ["Ga", 0.8333, 1.0, 0.1699], ["Ga", 0.6667, 0.1667, 0.1699], ["Ga", 0.8333, 0.5, 0.1699], ["Ga", 0.0, 0.8333, 0.1699], ["Ga", 1.0, 0.3333, 0.1699], ["N", 0.0, 0.5, 0.1838], ["N", 0.1667, 0.8333, 0.1838], ["N", 0.0, 0.0, 0.1838], ["N", 0.1667, 0.3333, 0.1838], ["N", 0.3333, 0.6667, 0.1838], ["N", 0.3333, 0.1667, 0.1838], ["N", 0.5, 0.5, 0.1838], ["N", 0.6667, 0.8333, 0.1838], ["N", 0.5, 0.0, 0.1838], ["N", 0.6667, 0.3333, 0.1838], ["N", 0.8333, 0.6667, 0.1838], ["N", 0.8333, 0.1667, 0.1838], ["Ga", 0.0, 0.5, 0.2265], ["Ga", 0.1667, 0.8333, 0.2265], ["Ga", 0.0, 0.0, 0.2265], ["Ga", 0.1667, 0.3333, 0.2265], ["Ga", 0.3333, 0.6667, 0.2265], ["Ga", 0.3333, 0.1667, 0.2265], ["Ga", 0.5, 0.5, 0.2265], ["Ga", 0.6667, 0.8333, 0.2265], ["Ga", 0.5, 0.0, 0.2265], ["Ga", 0.6667, 0.3333, 0.2265], ["Ga", 0.8333, 0.6667, 0.2265], ["Ga", 0.8333, 0.1667, 0.2265], ["N", 0.1667, 0.6667, 0.2405], ["N", 0.3333, 1.0, 0.2405], ["N", 0.1667, 0.1667, 0.2405], ["N", 0.3333, 0.5, 0.2405], ["N", 0.5, 0.8333, 0.2405], ["N", 0.5, 0.3333, 0.2405], ["N", 0.6667, 0.6667, 0.2405], ["N", 0.8333, 1.0, 0.2405], ["N", 0.6667, 0.1667, 0.2405], ["N", 0.8333, 0.5, 0.2405], ["N", 0.0, 0.8333, 0.2405], ["N", 1.0, 0.3333, 0.2405], ["H", 0.3333, 1.0, 0.2627], ["H", 0.1667, 0.1667, 0.2627], ["H", 0.3333, 0.5, 0.2627], ["H", 0.5, 0.8333, 0.2627], ["H", 0.6667, 0.6667, 0.2627], ["H", 0.6667, 0.1667, 0.2627], ["H", 0.8333, 0.5, 0.2627], ["H", 0.0, 0.8333, 0.2627], ["H", 1.0, 0.3333, 0.2627], ["O", 0.0089, 0.9247, 0.9092], ["Ho", 0.9323, 0.335, 0.9301], ["Ho", 0.6886, 0.4895, 0.932], ["O", 0.4745, 0.9767, 0.6508], ["Ho", 0.3553, 0.4938, 0.9394], ["O", 0.0152, 0.5114, 0.9588], ["O", 0.5264, 0.4944, 0.9598], ["Ho", 0.5304, 0.4714, 0.8018], ["O", 0.3543, 0.6619, 0.6505], ["O", 0.6034, 0.711, 0.8162], ["O", 0.4696, 0.47, 0.8517], ["O", 0.934, 0.3149, 0.7815], ["Ga", 0.5879, 0.9788, 0.7603], ["O", 0.4882, 0.9767, 0.9627], ["Ho", 0.1653, 0.6816, 0.9291], ["O", 0.7548, 0.5051, 0.7873], ["O", 0.7492, 0.9132, 0.8808], ["Ho", 0.9914, 0.0595, 0.8657], ["Ho", 0.9717, 0.7078, 0.802], ["O", 0.5209, 0.5168, 0.651], ["O", 0.1436, 0.479, 0.8361], ["O", 0.164, 0.3241, 0.9597], ["Ho", 0.3996, 0.084, 0.8067], ["Ho", 0.8181, 1.0, 0.9293], ["O", 0.2896, 0.9927, 0.7586], ["O", 0.3884, 0.7047, 0.8553], ["Ho", 0.5024, 0.347, 0.6792], ["Ho", 0.0821, 0.9846, 0.7478], ["O", 0.9698, 0.0424, 0.7136], ["O", 0.3038, 0.463, 0.7912], ["O", 0.3293, 0.6695, 0.9575], ["Ho", 0.161, 0.1622, 0.9339], ["O", 0.9291, 0.8567, 0.7795], ["O", 0.7569, 0.9953, 0.7678], ["O", 0.8802, 0.098, 0.8323], ["O", 0.7977, 0.229, 0.7124], ["Ho", 0.5562, 0.7239, 0.737], ["O", 0.1062, 0.1821, 0.768], ["O", 0.1931, 0.6912, 0.7069], ["O", 0.425, 0.5932, 0.7021], ["O", 0.1452, 0.8154, 0.6507], ["Ga", 0.9911, 0.8425, 0.9464], ["O", 0.1295, 0.4866, 0.9039], ["O", 0.2988, 0.3275, 0.9048], ["O", 0.6639, 0.3122, 0.9579], ["O", 0.6516, 0.398, 0.7155], ["O", 0.3262, 0.2346, 0.7133], ["Ho", 0.4891, 0.2032, 0.7398], ["Ho", 0.2745, 0.4709, 0.872], ["O", 0.8115, 0.1984, 0.6535], ["Ho", 0.6436, 0.0527, 0.6833], ["O", 0.9847, 0.1751, 0.9057], ["Ho", 0.7007, 0.0809, 0.8628], ["Ho", 0.9297, 0.746, 0.8764], ["Ho", 0.7746, 0.5904, 0.7402], ["O", 0.8468, 0.1628, 0.9602], ["O", 0.4373, 0.7967, 0.7702], ["Ho", 0.8217, 0.3886, 0.682], ["Ho", 0.8862, 0.8513, 0.6858], ["O", 0.8406, 0.6748, 0.9575], ["Ho", 0.7597, 0.3157, 0.8006], ["Ga", 0.0676, 0.7156, 0.6851], ["O", 0.1989, 0.7542, 0.8041], ["Ho", 0.139, 0.1837, 0.683], ["O", 0.1077, 0.9012, 0.7024], ["Ho", 0.0884, 0.2936, 0.8086], ["Ho", 0.2024, 0.5184, 0.6834], ["O", 0.6639, 0.839, 0.9584], ["Ho", 0.3445, 0.6627, 0.81], ["Ho", 0.501, 0.1287, 0.9325], ["O", 0.5356, 0.2863, 0.8978], ["O", 0.9339, 0.8638, 0.84], ["Ho", 0.3157, 0.8635, 0.863], ["O", 0.6602, 0.3488, 0.6516], ["O", 0.5023, 0.131, 0.697], ["O", 0.5141, 0.0024, 0.8373], ["O", 0.4535, 0.6409, 0.905], ["O", 0.8862, 0.5824, 0.843], ["O", 0.0213, 0.5161, 0.657], ["Ho", 0.367, 0.2469, 0.8651], ["O", 0.4082, 0.2678, 0.7775], ["O", 0.1357, 0.346, 0.7158], ["Ho", 0.9992, 0.4941, 0.8654], ["O", 0.0058, 0.6912, 0.7551], ["O", 0.3577, 0.892, 0.9088], ["O", 0.5651, 0.9232, 0.7216], ["O", 0.7473, 0.7543, 0.7212], ["Ho", 0.9294, 0.1927, 0.7414], ["Ho", 0.3024, 0.3621, 0.7491], ["O", 0.1767, 0.3485, 0.653], ["O", 0.9851, 0.9937, 0.962], ["O", 0.6743, 0.8268, 0.6562], ["O", 0.3227, 0.1718, 0.6531], ["O", 0.1053, 0.7127, 0.8832], ["O", 0.3297, 0.1518, 0.9571], ["O", 0.8799, 0.6293, 0.6908], ["O", 0.139, 0.8254, 0.9588], ["O", 0.8426, 0.444, 0.9026], ["O", 0.5869, 0.1354, 0.7751], ["Ga", 0.5087, 0.6653, 0.6664], ["O", 0.2789, 0.0341, 0.8477], ["Ho", 0.3124, 0.9932, 0.6753], ["Ho", 0.5919, 0.6973, 0.8663], ["Ho", 0.5025, 0.8398, 0.9305], ["O", 0.7157, 0.6077, 0.8893], ["O", 0.6596, 0.0663, 0.9109], ["O", 0.1756, 0.2465, 0.8494], ["Ho", 0.7991, 0.9017, 0.8056], ["Ho", 0.2262, 0.7765, 0.753], ["O", 0.5434, 0.539, 0.7559], ["Ho", 0.6876, 0.4144, 0.8648], ["O", 0.0012, 0.0114, 0.6526], ["O", 0.7987, 0.3018, 0.848], ["O", 0.5421, 0.2895, 0.8285]]}, "definitions": "The barrier for holes is the channel's valence edge less the insulator's, and that for electrons is the insulator's conduction edge less the channel's. By our own rule, the glass's valence edge passes over one filled level for every 20 anions, which in oxides usually puts it 0.2 to 0.7 eV under the highest, and with nitrogen can put it further. Its conduction edge passes over up to as many empty levels that are spread over fewer than ten atoms.", "run_times": ["r²SCAN and HSE06 on the channel's crystal in our DFT code (4 atoms): 11 s on 16 vCPUs (Intel Xeon).", "melt, quench and vibrations of the glass with PET-MAD, 6 runs (100 atoms): 1,534 to 1,810 s each on 4 vCPUs (AMD EPYC).", "r²SCAN relaxation of the glass in our DFT code, 6 runs (100 atoms): 187 to 495 s each on 16 vCPUs (AMD EPYC, Intel Xeon).", "levels of the glass in our DFT code, once with HSE06 and twice with dielectric-dependent PBE0, 6 runs (100 atoms): 275 to 605 s each on 16 vCPUs (AMD EPYC, Intel Xeon).", "melt and quench of the insulator on the channel with PET-MAD, 10 runs (282 atoms): 1,036 to 2,032 s each on 16 vCPUs (AMD EPYC, Intel Xeon).", "r²SCAN relaxation of the stack in our DFT code, 10 runs (372 atoms): 515 to 974 s each on 16 vCPUs (Intel Xeon)."]}